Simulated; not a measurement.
{"formula": "BaMgF4", "space_group": "Cmc2_1", "property": "point defect", "of": {"defect": "S on F's site", "site": ["F", "4a", 0, 0.079, 0.5453]}, "method": {"name": "r²SCAN supercell at one k-point, searched from several starting structures in PBEsol, relaxed in VASP, given its energies by single points in our DFT code, corrected for its size, and set against HSE06's band edges", "program": "VASP 6.6.1 for the supercells' structures, with our DFT code for their energies, our DFT code for the band edges and the permittivity, and pydefect 0.10.1 for the correction", "known_error": "Twenty-four acceptors' levels were 0.26 eV from measured ones on average, and mostly too deep; formation energies were 0.5 eV off for Schottky and Frenkel pairs, nearly all in halides, and a like calculation of neutral oxygen vacancies was 0.8 eV off. All those tests but the oxygen vacancies' had VASP's energies for the supercells, and not our DFT code's. The cells weren't relaxed again in our DFT code, which would usually change the energies only slightly. A capture's relaxation and emission peak are more sensitive to that."}, "notes": ["The remaining notes are on the crystal's structure and ground state.", "The gap of a halide in r²SCAN is typically 25 to 35% too narrow, by our tests."], "caution": "Some of these results are doubtful; see the notes after them.", "values": {"host_band_gap_eV": 9.31, "stable_charges": [3, 2, 1, 0, -1], "further_charges_may_be_stable": true, "transition_levels": [{"charges": "+3/+2", "above_valence_band_eV": 2.3, "below_conduction_band_eV": 7.01}, {"charges": "+2/+1", "above_valence_band_eV": 2.65, "below_conduction_band_eV": 6.67}, {"charges": "+1/0", "above_valence_band_eV": 3.15, "below_conduction_band_eV": 6.17}, {"charges": "0/-1", "above_valence_band_eV": 4.49, "below_conduction_band_eV": 4.83}], "formation_energy_with_fermi_level_at_valence_band_top_eV": {"+3": null, "+2": -3.33, "+1": null, "0": 2.46, "-1": 6.95}, "formation_energy_with_fermi_level_in_mid_gap_eV": 2.29, "growth_for_these_energies": {"favours_the_defect": "most", "chemical_potentials_from_elements_at_0_K_eV": {"S": -0.03, "F": -3.75}, "in_equilibrium_with": ["solid BaF₂ from the Materials Project", "solid BaSF"]}, "unpaired_electrons": {"+3": null, "+2": 1, "+1": null, "0": 1, "-1": 0}, "capture_of_a_carrier": {"charge_before": 0, "captures": "electron", "zero_phonon_line_eV": 4.83, "relaxation_energy_eV": null, "mean_phonon_energy_meV": null, "huang_rhys_factor": null, "classical_barrier_to_nonradiative_capture_eV": null, "emission_peak_if_radiative_eV": null, "emission_width_at_300_K_eV": null}}, "structure": {"cell": {"a": 4.124, "b": 14.477, "c": 5.819}, "sites": [["Ba", "4a", 0, 0.148, 0], ["Mg", "4a", 0, 0.4141, 0.0366], ["F", "4a", 0, 0.079, 0.5453], ["F", "4a", 0, 0.3039, 0.2337], ["F", "4a", 0, 0.333, 0.772], ["F", "4a", 0, 0.4753, 0.3462]], "relaxed_in": "r²SCAN", "starting_structure": "a measured one from the Crystallography Open Database"}, "ground_state": {"method": "r²SCAN", "program": "our DFT code", "energy_above_hull_meV_per_atom": 4, "magnetic_order": "none"}, "notes_on_the_results": {"notes": ["Charges from +3 to −1 were calculated, in a supercell of 48 atoms whose images lie 9.5 Å apart. There, at one mean-value k-point, away from Γ, VASP relaxed 18 defect structures with PBEsol, and then, with r²SCAN, the best at each charge that the defect held. A relaxation stops, often at its first step in the second functional, once it is predicted to gain under 4 meV more in the first or 8 meV in the second, and that gain is counted. One that runs out of steps may have up to 50 meV left. The size correction (after Kumagai and Oba) uses a static permittivity of 8.0 to 15.4 by axis. Of three sites it is on the one that is lowest at a charge of −1, by 0.39 and 1.12 eV in PBEsol. Its other charges were started only there, and on another site its levels may differ. Of the four sites that F has, only three were calculated.", "Aligned by the mean electrostatic potential, HSE06's valence-band top lies 1.07 eV below r²SCAN's, and its conduction-band bottom 0.29 eV above r²SCAN's, whose gap is 7.95 eV with the supercell's settings. Unless it is said below, a deep level stays put while those edges move, so its depth changes by that edge's shift.", "The formation energies and levels are from single points in our DFT code with r²SCAN, at the same k-point, on the structures that VASP relaxed: the perfect cell's and the defect's at charges of +3, +2, +1, 0 and −1. The elements' energies are our DFT code's too, as the chemical potentials are. The structures, the spins, the orbitals that decide which states count and the relaxation that follows a capture are VASP's. So are r²SCAN's own gap and band edges above, and the energy by which the perfect crystal traps a carrier, which therefore compares only roughly with the energies here.", "At a charge of −1, it has 2 Mg at 2.37 Å and 3 Ba at 3.03 to 3.11 Å, where F had 2 Mg at 2.07 Å and 1 Ba at 2.83 Å, and lies 0.4 Å off the site. At a charge of 0, with one unpaired electron and 82% of the atoms' spin on one S, it has 2 Mg at 2.44 Å, 4 F at 2.92 to 2.97 Å and 3 Ba at 3.09 to 3.31 Å, where F had 2 Mg at 2.07 Å, 4 F at 2.81 Å and 2 Ba at 2.83 to 3.33 Å, and lies 0.5 Å off the site. At a charge of +1, it has 2 F at 1.95 to 2.14 Å, where F had 2 Mg at 2.07 Å and 1 Ba at 2.83 Å (of which 1 Ba is now 3.81 Å away and 2 Mg are now 2.56 to 2.59 Å away), and lies 0.9 Å off the site, and one F atom has moved 0.7 Å towards the defect's site. At a charge of +2, with one unpaired electron and 70% of the atoms' spin on one S, it has 2 F at 1.90 to 1.93 Å, where F had 2 Mg at 2.07 Å and 1 Ba at 2.83 Å (of which 1 Ba is now 4.10 Å away and 2 Mg are now 2.72 Å away), and lies 1.2 Å off the site, and one F atom has moved 0.8 Å towards the defect's site. At a charge of +3, it has 3 F at 1.64 to 1.87 Å, where F had 2 Mg at 2.07 Å and 1 Ba at 2.83 Å (of which 1 Ba is now 3.10 Å away and 2 Mg are now 3.09 Å away), and lies 1.7 Å off the site.", "These energies put the crystal 4 meV per atom above its competing phases of other formulas, which is within the functional's error, so it is taken as level with them, which narrows the chemical potentials' range or fixes them.", "At a charge of 0 the defect can capture an electron from the conduction-band bottom, which frees 4.83 eV. The energy that the atoms then give to phonons is too sensitive to the small forces that were left on the initial structure, so it isn't given, and nor is what follows from it. Any error in HSE06's gap passes into these energies. The electron is taken from its band's edge, though by this method it first traps itself in this crystal, by 0.46 eV, which would lower the zero-phonon line by as much.", "Where this defect's charge is +3 or +2, an atom has left its site, or a carrier lies some way off, so the defect has no clear centre. The size correction's point charge is then put at whichever of several places, among the defect's parts, makes the correction largest. One point charge describes so extended a defect only roughly, so those energies and their levels are less sure.", "F₂ is taken as no richer than at 1000 K and 1 bar, and all else is at 0 K. With the Fermi level near enough to the valence-band top, or less than 2.37 eV below the conduction-band bottom, its energy is below zero, so it would form until it had pushed the Fermi level back.", "The size correction reaches 3.1 eV, so the energy at a charge of +3 is less sure. No charge more positive than +3 was calculated, though it may reach one, so a level may be missing, and the formation energy too high. Only the nearest neighbours are listed, so longer bonds may be left out. HSE06 often makes so wide a gap too narrow, by a few tenths of an eV or, in the widest, by over 2 eV, so levels may lie further from one edge or both than is given, and one just inside the true gap may be missed. The edges' error also passes into the formation energies of charged states, and of those with a shallow or localised carrier.", "With two or more holes, this defect may have a lower structure than the search found, since the atoms around it can then bond or move in more ways than were tried. So the values that this is likeliest to change aren't given, and the others are for the structures that were found."]}, "run_times": {"this_property": ["Our DFT code, r²SCAN single point, 7 runs: from 9 s (12 atoms, 48 k-points) to 64 s (48 atoms, 1 k-point, spin-polarised) on 4 vCPUs, summing to 3.6 min.", "Our DFT code, HSE06 single point with band energies (12 atoms, 36 k-points, bands at 3 k-points): 46 s on 16 vCPUs (AMD EPYC).", "Our DFT code, r²SCAN single point with band energies (12 atoms, 135 k-points, bands at 4 k-points): 18 s on 4 vCPUs (AMD EPYC).", "Our DFT code, r²SCAN DFPT Γ-point phonons, permittivity and Born charges with their ground state (12 atoms, 48 k-points, further k-points of its own for the field's response): 18 s on 16 vCPUs (AMD EPYC).", "pydefect, finite-size charge corrections, 21 runs: 2 to 3 s each on 4 vCPUs (AMD EPYC), summing to 54 s.", "Its runs, timed or not, include those on the perfect crystal, and any on an element, but not those behind its hull of competing phases."]}}